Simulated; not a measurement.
{"formula": "CoPtF6", "space_group": "R-3", "property": "electric field gradients and quadrupole couplings", "method": {"name": "r²SCAN+U (U = 2.3 eV on Co)", "program": "dft", "known_error": "In our tests on 74 crystals, none a known magnet or with a U, 83 quadrupole couplings lay typically 10% from the measured ones, but small ones can be far off, and in four salts with nearly degenerate d orbitals Fe's Mössbauer splittings were mostly 1.6 to 3 times too large."}, "notes": ["The gradients are for atoms at rest. Vzz is the tensor's principal value of largest size. A coupling is the size of eQVzz/h, for the isotope's tabulated quadrupole moment Q (Stone, IAEA, INDC(NDS)-0833, 2021).", "Spin–orbit coupling is left out, which can move the gradients at and beside Pt. In our tests it moved some heavy elements' by next to nothing, and Bi's in Bi₂Se₃ by over half.", "The gradients are those of the magnetic state, whose order, uneven filling of the orbitals or slight distortion can give a site a gradient or an asymmetry that the structure's symmetry forbids. Where it makes a site's atoms differ, the largest is given. An NQR line leaves out the hyperfine field of that order, which would split it.", "The remaining notes are on the crystal's structure and ground state.", "In our tests on five chlorides and bromides, the gap in r²SCAN with a U was up to 1.5 eV too narrow. We have tested no fluoride, whose gap may be several eV too narrow.", "r²SCAN+U can choose the wrong magnetic order, or give one to a crystal that really has none."], "caution": "The crystal's structure or ground state is in some doubt; see the notes after the results.", "values": {"sites": {"Co": {"Vzz_1e21_V_per_m2": 8.88, "asymmetry": 0.0, "Vzz_axis": "along c", "isotope": "59Co", "quadrupole_coupling_size_MHz": 90.1, "highest_NQR_line_MHz": 19.3}, "Pt": {"Vzz_1e21_V_per_m2": null}, "F": {"Vzz_1e21_V_per_m2": 22.1, "asymmetry": 0.2}}}, "structure": {"cell": {"a": 4.995, "c": 13.691}, "sites": [["Co", "3a", 0, 0, 0], ["Pt", "3b", 0, 0, 0.5], ["F", "18f", 0.0087, 0.354, 0.2487]], "relaxed_in": "r²SCAN+U (U = 2.3 eV on Co)", "starting_structure": "a measured one from the Crystallography Open Database"}, "ground_state": {"method": "r²SCAN+U", "program": "dft", "energy_above_hull_meV_per_atom": 0, "magnetic_order": "ferromagnetic"}, "notes_on_the_results": {"notes": ["In 10²¹ V/m², Vzz comes out as +0.1 (asymmetry 0.00) at Pt. That isn't given as a value, since it's what is left of large parts that cancel, on which our codes have disagreed.", "By Löwdin's projections, Co's d orbitals hold 7.14 electrons, and dxy + dx²−y² − (dxz + dyz)/2 − dz² is +0.35, with z along the axis of Vzz. These counts move charge from anions to cations, so they compare only between sites with like neighbours, and to about 0.03 electron. A positive imbalance makes Vzz more positive, but uneven p orbitals, which aren't counted, often outweigh it.", "The remaining notes are on the crystal's structure and ground state.", "The electrons with a U may settle in several states, and this is the lowest that a search found in this cell."]}, "run_times": {"this_property": ["r²SCAN+U single point with electric field gradients (8 atoms, 8×8×8 k-mesh, spin-polarised): 29 s on 4 vCPUs (AMD EPYC).", "r²SCAN+U single point (8 atoms, 8×8×8 k-mesh, spin-polarised): 47 s on 4 vCPUs (AMD EPYC).", "Together these used 5.1 vCPU-minutes."]}}